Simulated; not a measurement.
{"formula": "Y2H4Se", "space_group": "R-3m", "property": "spin–orbit splittings at the band edges", "method": {"name": "r²SCAN with spin–orbit coupling", "program": "dft", "known_error": "In our tests on 11 semiconductors with no atom heavier than tellurium, r²SCAN's split-off energies were typically 5% under the measured ones (in Carrier and Wei, arXiv:cond-mat/0403409), while its gaps are usually too narrow, and its spin splittings have had only one test against measurement (Sakano et al., arXiv:1205.3005)."}, "notes": ["The bands, and so the gap, were made self-consistent with spin–orbit coupling, with no atom moved.", "The crystal has an inversion, which with time reversal keeps every level twofold, so no band's spins are split.", "Coordinates of k are in the reciprocal axes of the conventional cell.", "The remaining notes are on the crystal's structure and ground state.", "The gap in r²SCAN is typically 20 to 30% too narrow, by our tests."], "structure": {"cell": {"a": 3.765, "c": 21.513}, "sites": [["Y", "6c", 0, 0, 0.2411], ["H", "6c", 0, 0, 0.1377], ["H", "6c", 0, 0, 0.4337], ["Se", "3a", 0, 0, 0]], "relaxed_in": "r²SCAN", "starting_structure": "a calculated one from the Alexandria database"}, "values": {"r²SCAN_gap_without_the_coupling_eV": 1.55, "r²SCAN_gap_with_the_coupling_eV": 1.55, "valence_top_at": "Γ", "conduction_bottom_at": "near k = (0.15, 0.15, 0.02)", "valence_spin_splitting_meV": 0, "valence_spin_splitting_coefficient_α_eV_Å": 0, "conduction_spin_splitting_meV": 0, "conduction_spin_splitting_coefficient_α_eV_Å": 0}, "ground_state": {"method": "r²SCAN", "program": "dft", "energy_above_hull_meV_per_atom": 0, "magnetic_order": "none"}, "notes_on_the_results": {"notes": ["Without the coupling, neither edge is a threefold level that lies clear of the other bands, so no split-off energy is given."]}, "run_times": {"this_property": ["r²SCAN+SOC single point with band energies (7 atoms, 108 k-points, with a search for the band edges over many further k-points): 5 s on 16 vCPUs (AMD EPYC)."]}}